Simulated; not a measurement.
{"material": "amorphous Ta₁O₁.₅₂N₀.₆₅ on monolayer MoS₂", "family": "amorphous insulators on monolayer channels", "design": {"channel": "MoS2", "host": "Ta", "guest": null, "share": 0.5, "nitrogen": 0.3}, "what": "one periodic stack of amorphous Ta₁O₁.₅₂N₀.₆₅ and monolayer MoS₂, with two interfaces", "formula": "Mo12Ta35H8N23O57S24", "method": "A stack is periodic, with one perfect trigonal prismatic sheet of 12 formula units between the two faces of a film of the insulator. The film was melted and quenched alone by the learned potential PET-MAD, with every mass set to 25 u, and four hydrogens on each face, which extra anions balance (two H₂O in an oxide). Restraints kept it within 21 Å, the anions apart, and each hydrogen on an anion near its face. That potential, with D3's dispersion, laid the sheet on the film and set the stack's height. Then r²SCAN+rVV10 relaxed its atoms for up to about eight steps at Γ, and r²SCAN at one other k-point lined up the sheet and the film's middle by the potentials at their atoms. The insulator's edges are medians over 6 cells of the glass alone, which PET-MAD quenched and r²SCAN relaxed. They are from PBE0 with 1/ε∞ of exact exchange, in one snapshot of PET-MAD's zero-point and 300 K vibrations. The sheet is cut from the 2H crystal, as r²SCAN+rVV10 relaxes that. Its edges are the free sheet's in HSE06, each moved as spin–orbit coupling moves r²SCAN's. The code is our DFT code, but for the crystal, the spin–orbit shifts and the glass's ε∞, which are VASP's.", "check_against_measurements": {"summary": "This method failed its check, against 20 barriers for holes by photoemission on MoS₂ and WS₂ of one or more layers. A change of insulator was 1.31 eV off (root mean square), where 0.5 was allowed and predicting no change gives 1.28. The values were 1.0 eV off, and the worst, one each of TiO₂ and ZnO, 2.5 eV. Three changes of channel on silica were 0.95 eV off, against 0.57. Six conduction edges by internal photoemission were from 0.4 eV too low to 1.4 eV too high. These figures are from before hydrogen was tethered to the anions in the melt. The channel's gap, which the barrier for electrons subtracts, is unchecked, as are the density, the permittivity and the bonds.", "properties": {}}, "caveats": ["The barriers rest on the dipoles of the film's faces, which the potential and the assumed amount of hydrogen set, and the standard errors leave that out. The potential feels no long-range field, and nothing keeps a film unpolarised. So a stack's barriers are for the film's middle, between faces whose own can differ by 2 eV. An insulator that is grown on a sheet may meet it quite differently, and its screening of the sheet's gap isn't included.", "A stack has a gap if r²SCAN gives it over 0.3 eV at its one k-point. The others are averaged in, and the mean is unsound if they are the majority.", "By our own rule, a cell is partly crystallised if its cations' strongest Bragg peak is over half a perfect crystal's. Glassy ones have 0.15 to 0.4 of it, and some lie between.", "The hybrid's gaps of these glasses can miss those of real films by about 2 eV either way. Silica's is 9.9 eV against a measured 8.9 (Afanas'ev and Stesmans, 2000).", "The quick quench leaves defects in some films, such as molecules of water, or silicon with under four anions."], "this_stack": {"electron_barrier_ev": 0.981, "hole_barrier_ev": 0.744, "r2scan_gap_at_one_k_point_ev": 1.95}, "mean_of_all_stacks": {"electron_barrier_ev": 0.726, "hole_barrier_ev": 0.997, "percent_with_a_gap": 93.75}, "partly_crystallised": false, "strongest_bragg_peak_of_the_cations": 0.335, "closest_pair_across_without_hydrogen": {"atoms": "S–O", "angstrom": 2.98}, "hydrogens_on_no_anion": 0, "quench_ps": 14.1, "structure_from_learned_potential": {"lattice_angstrom": [[11.0, 0.0, 0.0], [-5.5, 9.526, 0.0], [0.0, 0.0, 26.957]], "sites_fractional": [["Mo", 0.1655, 0.666, 0.049], ["S", 0.8305, 0.3324, 0.9919], ["S", 0.8319, 0.3323, 0.1069], ["Mo", 0.3317, 0.9985, 0.0488], ["S", 0.9986, 0.6652, 0.9915], ["S", 0.999, 0.6662, 0.1067], ["Mo", 0.1649, 0.1645, 0.0485], ["S", 0.8326, 0.8327, 0.9912], ["S", 0.8318, 0.8323, 0.1065], ["Mo", 0.3323, 0.4999, 0.0479], ["S", 0.9979, 0.1643, 0.9917], ["S", 0.9987, 0.1656, 0.1064], ["Mo", 0.4991, 0.8332, 0.0487], ["S", 0.165, 0.4997, 0.9913], ["S", 0.1665, 0.4995, 0.1061], ["Mo", 0.4991, 0.3321, 0.0484], ["S", 0.1652, 0.9979, 0.991], ["S", 0.1653, 0.9992, 0.1065], ["Mo", 0.666, 0.6662, 0.0486], ["S", 0.332, 0.3315, 0.9906], ["S", 0.3317, 0.3336, 0.105], ["Mo", 0.8312, 0.9983, 0.049], ["S", 0.4999, 0.6671, 0.9907], ["S", 0.4987, 0.666, 0.1058], ["Mo", 0.6655, 0.1655, 0.0491], ["S", 0.3319, 0.8325, 0.9913], ["S", 0.3324, 0.8329, 0.1065], ["Mo", 0.8323, 0.4988, 0.0493], ["S", 0.4989, 0.1647, 0.9911], ["S", 0.4981, 0.1657, 0.1065], ["Mo", 0.9985, 0.8321, 0.0489], ["S", 0.6667, 0.4994, 0.9912], ["S", 0.6649, 0.4993, 0.1064], ["Mo", 0.998, 0.3323, 0.0491], ["S", 0.666, 1.0, 0.9912], ["S", 0.6653, 0.9991, 0.1067], ["O", 0.7218, 0.6015, 0.4905], ["Ta", 0.9991, 0.76, 0.7289], ["Ta", 0.868, 0.977, 0.6278], ["O", 0.4343, 0.0427, 0.6627], ["Ta", 0.4091, 0.5315, 0.5907], ["Ta", 0.5098, 0.6704, 0.8038], ["O", 0.4682, 0.2356, 0.8199], ["Ta", 0.8881, 0.2436, 0.8283], ["O", 0.4117, 0.2136, 0.6017], ["O", 0.9911, 0.7603, 0.6582], ["Ta", 0.158, 0.3417, 0.414], ["N", 0.0775, 0.7778, 0.515], ["N", 0.2202, 0.2678, 0.7726], ["O", 0.6053, 0.4613, 0.6588], ["O", 0.3284, 0.4229, 0.378], ["Ta", 0.9112, 0.634, 0.3659], ["O", 0.9472, 0.001, 0.3173], ["Ta", 0.7551, 0.991, 0.729], ["O", 0.1384, 0.2338, 0.5394], ["Ta", 0.0373, 0.4119, 0.2991], ["Ta", 0.0496, 0.0713, 0.7974], ["O", 0.1944, 0.1164, 0.8489], ["Ta", 0.3215, 0.3111, 0.2791], ["Ta", 0.4175, 0.1673, 0.4451], ["O", 0.0842, 0.4185, 0.3703], ["Ta", 0.2241, 0.182, 0.5888], ["N", 0.5705, 0.929, 0.694], ["N", 0.065, 0.1375, 0.4061], ["O", 0.7721, 0.3568, 0.5116], ["O", 0.8115, 0.1053, 0.6613], ["Ta", 0.8756, 0.0672, 0.447], ["O", 0.2934, 0.3594, 0.6322], ["O", 0.8581, 0.9058, 0.4815], ["O", 0.6698, 0.8407, 0.7776], ["O", 0.0417, 0.6232, 0.7528], ["O", 0.2557, 0.4462, 0.4739], ["O", 0.5384, 0.6548, 0.6353], ["O", 0.1681, 0.9877, 0.5772], ["Ta", 0.8317, 0.3811, 0.5857], ["N", 0.2353, 0.1289, 0.3065], ["Ta", 0.3748, 0.8989, 0.7111], ["N", 0.6763, 0.2477, 0.6224], ["O", 0.0233, 0.3926, 0.7892], ["O", 0.8868, 0.8546, 0.5818], ["O", 0.2716, 0.0599, 0.4021], ["Ta", 0.5017, 0.2611, 0.6639], ["N", 0.0738, 0.112, 0.6383], ["O", 0.2017, 0.895, 0.724], ["O", 0.5249, 0.7471, 0.867], ["O", 0.7868, 0.9141, 0.3942], ["N", 0.2679, 0.6929, 0.6939], ["O", 0.9929, 0.8799, 0.7793], ["O", 0.2752, 0.3898, 0.8776], ["Ta", 0.161, 0.5423, 0.7486], ["O", 0.4462, 0.3447, 0.4531], ["Ta", 0.0164, 0.787, 0.585], ["N", 0.7842, 0.85, 0.6808], ["N", 0.233, 0.5296, 0.58], ["O", 0.35, 0.2878, 0.2116], ["O", 0.701, 0.0225, 0.4843], ["O", 0.7095, 0.9612, 0.5866], ["O", 0.9716, 0.4912, 0.6361], ["O", 0.048, 0.8177, 0.343], ["O", 0.6003, 0.2613, 0.7283], ["Ta", 0.3335, 0.3025, 0.829], ["O", 0.8892, 0.2276, 0.2964], ["Ta", 0.1112, 0.0181, 0.354], ["Ta", 0.7975, 0.2996, 0.4466], ["O", 0.1937, 0.3842, 0.2837], ["Ta", 0.654, 0.6399, 0.6902], ["N", 0.0709, 0.5094, 0.2346], ["Ta", 0.5171, 0.5563, 0.3542], ["Ta", 0.6159, 0.0422, 0.6316], ["O", 0.6529, 0.9426, 0.3047], ["O", 0.4485, 0.9804, 0.7756], ["Ta", 0.1683, 0.6117, 0.6308], ["O", 0.4297, 0.4082, 0.5467], ["O", 0.7963, 0.149, 0.3953], ["Ta", 0.7748, 0.7547, 0.4345], ["O", 0.5018, 0.5053, 0.8221], ["Ta", 0.9255, 0.6053, 0.4911], ["O", 0.3596, 0.0807, 0.5057], ["O", 0.3349, 0.2199, 0.6972], ["N", 0.4994, 0.4188, 0.3073], ["N", 0.9847, 0.3353, 0.8912], ["O", 0.3197, 0.627, 0.7903], ["Ta", 0.5541, 0.8755, 0.5248], ["Ta", 0.5788, 0.1733, 0.7885], ["O", 0.7457, 0.1373, 0.7661], ["N", 0.5153, 0.6755, 0.5322], ["Ta", 0.103, 0.3936, 0.5241], ["O", 0.954, 0.5258, 0.3204], ["Ta", 0.3005, 0.8956, 0.5364], ["O", 0.7123, 0.24, 0.8423], ["N", 0.5628, 0.6361, 0.4258], ["N", 0.9822, 0.1039, 0.7309], ["O", 0.8695, 0.5802, 0.5662], ["O", 0.7959, 0.6375, 0.7306], ["O", 0.9365, 0.2962, 0.5688], ["O", 0.5969, 0.2006, 0.4286], ["N", 0.4789, 0.9509, 0.5756], ["O", 0.7385, 0.6339, 0.3603], ["Ta", 0.8134, 0.0525, 0.3343], ["O", 0.5137, 0.6016, 0.7335], ["Ta", 0.1623, 0.2416, 0.699], ["N", 0.9344, 0.7288, 0.4309], ["N", 0.9711, 0.2742, 0.4655], ["N", 0.1958, 0.769, 0.5971], ["O", 0.502, 0.6877, 0.3183], ["N", 0.915, 0.0888, 0.8349], ["O", 0.1439, 0.4105, 0.6992], ["N", 0.3828, 0.8293, 0.4913], ["O", 0.0463, 0.5258, 0.5065], ["Ta", 0.5215, 0.5368, 0.4884], ["N", 0.877, 0.4782, 0.4201], ["H", 0.556, 0.7941, 0.3103], ["H", 0.0332, 0.5728, 0.2246], ["H", 0.43, 0.3437, 0.1909], ["H", 0.135, 0.5094, 0.2077], ["H", 0.5183, 0.734, 0.9024], ["H", 0.1774, 0.3615, 0.8846], ["H", 0.0022, 0.4314, 0.9015], ["H", 0.971, 0.2777, 0.9222]]}, "structure_after_r2scan": {"lattice_angstrom": [[11.0, 0.0, 0.0], [-5.5, 9.526, 0.0], [0.0, 0.0, 26.957]], "sites_fractional": [["Mo", 0.161, 0.6608, 0.0476], ["S", 0.8259, 0.3271, 0.9903], ["S", 0.8275, 0.327, 0.1058], ["Mo", 0.3272, 0.9938, 0.0474], ["S", 0.9939, 0.6602, 0.9897], ["S", 0.9946, 0.661, 0.1057], ["Mo", 0.1611, 0.1602, 0.0471], ["S", 0.8277, 0.8274, 0.9895], ["S", 0.8273, 0.827, 0.1054], ["Mo", 0.3276, 0.4937, 0.0467], ["S", 0.9937, 0.1595, 0.9898], ["S", 0.9945, 0.1604, 0.1054], ["Mo", 0.4942, 0.8275, 0.0473], ["S", 0.1606, 0.4943, 0.9896], ["S", 0.1617, 0.4937, 0.1051], ["Mo", 0.4943, 0.3272, 0.0472], ["S", 0.1608, 0.9934, 0.9893], ["S", 0.1609, 0.9943, 0.1054], ["Mo", 0.6611, 0.6606, 0.0473], ["S", 0.328, 0.3264, 0.989], ["S", 0.3273, 0.3279, 0.1041], ["Mo", 0.8269, 0.9934, 0.0476], ["S", 0.4948, 0.661, 0.9892], ["S", 0.4937, 0.66, 0.105], ["Mo", 0.6604, 0.1602, 0.0478], ["S", 0.3272, 0.8272, 0.9895], ["S", 0.3277, 0.8274, 0.1054], ["Mo", 0.8274, 0.4939, 0.048], ["S", 0.4942, 0.1601, 0.9894], ["S", 0.4935, 0.1606, 0.1055], ["Mo", 0.9943, 0.8274, 0.0475], ["S", 0.6616, 0.494, 0.9895], ["S", 0.6601, 0.4939, 0.1055], ["Mo", 0.9938, 0.3271, 0.0476], ["S", 0.661, 0.9944, 0.9895], ["S", 0.6604, 0.9933, 0.1056], ["O", 0.7255, 0.6055, 0.4915], ["Ta", 0.9984, 0.7608, 0.7295], ["Ta", 0.8691, 0.9778, 0.6276], ["O", 0.4405, 0.0476, 0.6616], ["Ta", 0.4127, 0.5342, 0.5923], ["Ta", 0.5094, 0.6675, 0.8043], ["O", 0.4662, 0.2356, 0.82], ["Ta", 0.8838, 0.2403, 0.8259], ["O", 0.4135, 0.2164, 0.6017], ["O", 0.9877, 0.7549, 0.658], ["Ta", 0.1627, 0.3464, 0.4146], ["N", 0.0816, 0.7772, 0.5158], ["N", 0.2223, 0.2736, 0.7728], ["O", 0.6065, 0.4639, 0.6579], ["O", 0.3324, 0.4274, 0.3783], ["Ta", 0.9159, 0.6393, 0.3672], ["O", 0.9522, 0.0068, 0.3172], ["Ta", 0.7512, 0.9885, 0.7284], ["O", 0.1434, 0.2372, 0.5397], ["Ta", 0.0374, 0.4146, 0.3001], ["Ta", 0.0486, 0.0725, 0.7969], ["O", 0.192, 0.1154, 0.8482], ["Ta", 0.3226, 0.3175, 0.2802], ["Ta", 0.4203, 0.17, 0.4459], ["O", 0.0856, 0.4202, 0.3716], ["Ta", 0.2249, 0.1818, 0.5894], ["N", 0.5692, 0.9283, 0.6928], ["N", 0.0671, 0.1409, 0.4066], ["O", 0.7796, 0.3633, 0.5115], ["O", 0.8106, 0.1041, 0.6613], ["Ta", 0.8805, 0.0708, 0.4487], ["O", 0.2929, 0.3591, 0.6327], ["O", 0.859, 0.9069, 0.4827], ["O", 0.6678, 0.8393, 0.7768], ["O", 0.0477, 0.6316, 0.7549], ["O", 0.2584, 0.4506, 0.4746], ["O", 0.538, 0.6587, 0.6375], ["O", 0.1696, 0.9877, 0.5762], ["Ta", 0.8366, 0.3857, 0.5863], ["N", 0.2418, 0.1368, 0.3092], ["Ta", 0.3727, 0.9009, 0.7103], ["N", 0.6793, 0.2507, 0.6223], ["O", 0.0171, 0.3917, 0.7872], ["O", 0.8886, 0.855, 0.5823], ["O", 0.2726, 0.0622, 0.4039], ["Ta", 0.5044, 0.2629, 0.6637], ["N", 0.0735, 0.1117, 0.6386], ["O", 0.2003, 0.899, 0.7194], ["O", 0.5305, 0.752, 0.867], ["O", 0.7936, 0.9176, 0.3951], ["N", 0.2708, 0.6941, 0.6958], ["O", 0.9941, 0.8805, 0.7795], ["O", 0.2697, 0.388, 0.8781], ["Ta", 0.1614, 0.5429, 0.7496], ["O", 0.4459, 0.3468, 0.4542], ["Ta", 0.0186, 0.7881, 0.5866], ["N", 0.7884, 0.8514, 0.6817], ["N", 0.2353, 0.5306, 0.5815], ["O", 0.3471, 0.2909, 0.2127], ["O", 0.7051, 0.0293, 0.4847], ["O", 0.7102, 0.9625, 0.5861], ["O", 0.9752, 0.4932, 0.6373], ["O", 0.0505, 0.8232, 0.3438], ["O", 0.6014, 0.2646, 0.7284], ["Ta", 0.3307, 0.3014, 0.8298], ["O", 0.8889, 0.2302, 0.2976], ["Ta", 0.1149, 0.0234, 0.3552], ["Ta", 0.7995, 0.3002, 0.4464], ["O", 0.1951, 0.3908, 0.2844], ["Ta", 0.6554, 0.6402, 0.6911], ["N", 0.0606, 0.505, 0.2345], ["Ta", 0.5227, 0.562, 0.3551], ["Ta", 0.617, 0.0441, 0.6312], ["O", 0.6563, 0.9426, 0.306], ["O", 0.4436, 0.9798, 0.775], ["Ta", 0.1715, 0.6147, 0.632], ["O", 0.4369, 0.413, 0.548], ["O", 0.8003, 0.1505, 0.3965], ["Ta", 0.7779, 0.7574, 0.4351], ["O", 0.5022, 0.5053, 0.8244], ["Ta", 0.927, 0.6051, 0.4913], ["O", 0.3663, 0.082, 0.5065], ["O", 0.3365, 0.22, 0.697], ["N", 0.502, 0.4263, 0.3068], ["N", 0.9827, 0.3358, 0.8887], ["O", 0.3178, 0.6209, 0.7922], ["Ta", 0.5568, 0.8779, 0.5245], ["Ta", 0.5757, 0.1733, 0.7883], ["O", 0.7434, 0.1365, 0.7653], ["N", 0.5162, 0.6767, 0.5335], ["Ta", 0.1073, 0.3976, 0.5252], ["O", 0.9605, 0.5324, 0.3219], ["Ta", 0.2998, 0.8943, 0.5357], ["O", 0.709, 0.2364, 0.8418], ["N", 0.5673, 0.6404, 0.4273], ["N", 0.9844, 0.1083, 0.7312], ["O", 0.8731, 0.5841, 0.5662], ["O", 0.7962, 0.6347, 0.7313], ["O", 0.9396, 0.2991, 0.5696], ["O", 0.6, 0.2041, 0.4289], ["N", 0.4788, 0.9469, 0.5757], ["O", 0.7421, 0.6377, 0.3612], ["Ta", 0.8177, 0.0554, 0.335], ["O", 0.5135, 0.595, 0.7346], ["Ta", 0.1662, 0.2459, 0.6991], ["N", 0.9405, 0.7338, 0.4321], ["N", 0.9745, 0.2761, 0.4667], ["N", 0.1995, 0.7733, 0.5994], ["O", 0.505, 0.6927, 0.3202], ["N", 0.9124, 0.0868, 0.8344], ["O", 0.1455, 0.4131, 0.6995], ["N", 0.3866, 0.8318, 0.4907], ["O", 0.0513, 0.5285, 0.5067], ["Ta", 0.5249, 0.5388, 0.4898], ["N", 0.8782, 0.4804, 0.4206], ["H", 0.5634, 0.8016, 0.3123], ["H", 0.0279, 0.5737, 0.2263], ["H", 0.4344, 0.3215, 0.1957], ["H", 0.124, 0.5049, 0.2073], ["H", 0.5119, 0.717, 0.9006], ["H", 0.1723, 0.3674, 0.8816], ["H", 0.995, 0.4292, 0.9], ["H", 0.9767, 0.2781, 0.9189]]}, "definitions": "The barrier for holes is the channel's valence edge less the insulator's, and that for electrons is the insulator's conduction edge less the channel's. By our own rule, the glass's valence edge passes over one filled level for every 20 anions, which in oxides usually puts it 0.2 to 0.7 eV under the highest, and with nitrogen can put it further. Its conduction edge passes over up to as many empty levels that are spread over fewer than ten atoms.", "run_times": ["r²SCAN and HSE06 on the channel in our DFT code, 2 runs (3 to 12 atoms): 8 to 30 s each on 16 vCPUs (AMD EPYC, Intel Xeon).", "melt, quench and vibrations of the glass with PET-MAD, 6 runs (98 atoms): 1,614 to 2,679 s each on 4 vCPUs (AMD EPYC).", "r²SCAN relaxation of the glass in our DFT code, 6 runs (98 atoms): 198 to 735 s each on 16 vCPUs (AMD EPYC, Intel Xeon).", "levels of the glass in our DFT code, once with HSE06 and twice with dielectric-dependent PBE0, 6 runs (98 atoms): 195 to 745 s each on 16 vCPUs (AMD EPYC, Intel Xeon).", "melt and quench of the film with PET-MAD, 16 runs (123 atoms): 758 to 1,588 s each on 4 vCPUs (AMD EPYC, Intel Xeon).", "relaxation of the sheet on the film with PET-MAD and D3, 16 runs (159 atoms): 485 to 645 s each on 4 vCPUs (AMD EPYC).", "r²SCAN+rVV10 relaxation of the stack in our DFT code, 16 runs (159 atoms): 63 to 234 s each on 16 vCPUs (AMD EPYC, Intel Xeon)."]}